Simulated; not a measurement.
{"formula": "NiPt3Te8", "space_group": "C2/m", "property": "electric field gradients and quadrupole couplings", "method": {"name": "r²SCAN+rVV10", "program": "our DFT code", "known_error": "These runs use our DFT code's usual PAW data, as the ground state did."}, "notes": ["The gradients are for atoms at rest. Vzz is the tensor's principal value of largest size. A coupling is the size of eQVzz/h, for the isotope's tabulated quadrupole moment Q (Stone, IAEA, INDC(NDS)-0833, 2021). A site's number counts its element's sites in the structure's order.", "Spin–orbit coupling is left out, which can move the gradients at and beside Pt and Te. In our tests it moved some heavy elements' by next to nothing, and Bi's in Bi₂Se₃ by over half.", "The gradients are those of the magnetic state, whose order, uneven filling of the orbitals or slight distortion can give a site a gradient or an asymmetry that the structure's symmetry forbids. Where it makes a site's atoms differ, the largest is given. An NQR line leaves out the hyperfine field of that order, which would split it."], "caution": "Some of these results are doubtful; see the notes after them.", "structure": {"cell": {"a": 10.568, "b": 7.995, "c": 8.696, "beta": 127.2}, "sites": [["Ni", "2a", 0, 0, 0], ["Pt", "2b", 0, 0.5, 0], ["Pt", "4f", 0.25, 0.25, 0.5], ["Te", "4i", 0.0331, 0, 0.3267], ["Te", "4i", 0.4615, 0, 0.6655], ["Te", "8j", 0.2075, 0.2434, 0.1621]], "relaxed_in": "r²SCAN+rVV10", "starting_structure": "a calculated one from the Alexandria database"}, "values": {"sites": {"Ni": {"Vzz_1e21_V_per_m2": 1.03, "asymmetry": 0.02, "isotope": "61Ni", "quadrupole_coupling_size_MHz": 4.02, "highest_NQR_line_MHz": 2.01}, "Pt1": {"Vzz_1e21_V_per_m2": 7.34, "asymmetry": 0.24, "Vzz_axis": "at 55° to its shortest bond (to Te)"}, "Pt2": {"Vzz_1e21_V_per_m2": 7.38, "asymmetry": 0.3, "Vzz_axis": "at 56° to its shortest bond (to Te)"}, "Te1": {"Vzz_1e21_V_per_m2": -11.4, "asymmetry": 0.19}, "Te2": {"Vzz_1e21_V_per_m2": null}, "Te3": {"Vzz_1e21_V_per_m2": -11.6, "asymmetry": 0.12}}}, "ground_state": {"method": "r²SCAN+rVV10", "program": "our DFT code", "energy_above_hull_meV_per_atom": 5, "magnetic_order": "ferromagnetic"}, "notes_on_the_results": {"notes": ["In 10²¹ V/m², Vzz comes out as +0.9 (asymmetry 0.85) at Te2. That isn't given as a value, since it changes much with the k-points.", "At Pt2, a coarser mesh of k-points changes the gradient by 6%.", "By Löwdin's projections in our DFT code, Pt1's d orbitals hold 8.92 electrons, and dxy + dx²−y² − (dxz + dyz)/2 − dz² is −0.04, with z along the axis of Vzz; Pt2's d orbitals hold 8.92 electrons, and dxy + dx²−y² − (dxz + dyz)/2 − dz² is −0.04, with z along the axis of Vzz. These counts move charge from anions to cations, so they compare only between sites with like neighbours, and to about 0.03 electron. A positive imbalance makes Vzz more positive, but uneven p orbitals, which aren't counted, often outweigh it.", "The gradient at Pt1 and Pt2 is what is left of large parts that cancel.", "The gradient at Ni is less sure than the known error says. In our repeats of gradients over 0.3 × 10²¹ V/m² that passed our other checks, our DFT code's and VASP's sizes differed by over a quarter at 17 of 48 sites of Ni, against 4% of the sites of most other elements.", "At Ni, Te1 and Te3, a coarser mesh of k-points may change the gradient by up to a quarter, or by 0.04 × 10²¹ V/m² where it is small.", "We haven't compared a gradient at Pt1 and Pt2 with measurement, so the known error doesn't cover it.", "Where the asymmetry is near 1, Vzz's sign and axis say little.", "The remaining notes are on the crystal's structure and ground state.", "DFT often gives a metal weak moments that the real one lacks, so this one's may not be real."]}, "run_times": {"this_property": ["Our DFT code, r²SCAN+rVV10 single point with electric field gradients (12 atoms, 640 k-points, spin-polarised): 2.9 min on 16 vCPUs (Intel Xeon).", "Our DFT code, r²SCAN+rVV10 single point with electric field gradients on a coarser k-mesh as a check (12 atoms, 320 k-points, spin-polarised): 2.4 min on 16 vCPUs (Intel Xeon).", "Our DFT code, r²SCAN+rVV10 single point, 2 runs (12 atoms, 320 k-points, spin-polarised): 90 s to 3.6 min each on 16 vCPUs.", "Together these used 2.8 vCPU-hours."]}}